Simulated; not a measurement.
{"formula": "CaInP", "space_group": "Pnma", "property": "electric field gradients and quadrupole couplings", "method": {"name": "r²SCAN+rVV10", "program": "dft", "known_error": "In our tests on 74 crystals, 83 quadrupole couplings of various elements lay typically 10% from the measured ones, and within 25% four times in five, though small ones can be far off."}, "notes": ["The gradients are for atoms at rest. Vzz is the tensor's principal value of largest size. A coupling is the size of eQVzz/h, for the isotope's tabulated quadrupole moment Q (Stone, IAEA, INDC(NDS)-0833, 2021).", "Spin–orbit coupling is left out, which can move the gradients at and beside In. In our tests it moved some heavy elements' by next to nothing, and Bi's in Bi₂Se₃ by over half."], "caution": "The crystal's structure or ground state is in some doubt; see the notes after the results.", "structure": {"cell": {"a": 10.81, "b": 4.17, "c": 6.728}, "sites": [["Ca", "4c", 0.093, 0.25, 0.2003], ["In", "4c", 0.1266, 0.25, 0.6816], ["P", "4c", 0.3201, 0.25, 0.4328]], "relaxed_in": "r²SCAN+rVV10", "starting_structure": "a calculated one from the Alexandria database"}, "values": {"sites": {"Ca": {"Vzz_1e21_V_per_m2": -0.92, "asymmetry": 0.31, "isotope": "43Ca", "quadrupole_coupling_size_MHz": 0.909, "highest_NQR_line_MHz": 0.193}, "In": {"Vzz_1e21_V_per_m2": -10.2, "asymmetry": 0.61, "Vzz_axis": "at 43° to its shortest bond (to P)", "isotope": "115In", "quadrupole_coupling_size_MHz": 191, "highest_NQR_line_MHz": 30.8}, "P": {"Vzz_1e21_V_per_m2": -4.95, "asymmetry": 0.74}}}, "ground_state": {"method": "r²SCAN+rVV10", "program": "dft", "energy_above_hull_meV_per_atom": 95, "magnetic_order": "none"}, "notes_on_the_results": {"notes": ["By Löwdin's projections, In's p orbital along the axis of Vzz holds 0.76 electrons, and the two across it 0.55 each on average. These counts move charge from anions to cations, so they compare only between sites with like neighbours, and to about 0.03 electron. In our tests such counts followed large changes of a gradient, but not always those of about 10%.", "The remaining notes are on the crystal's structure and ground state.", "In r²SCAN+rVV10, a gap as narrow as this crystal's is often half the real one, or less."]}, "run_times": {"this_property": ["r²SCAN+rVV10 single point with electric field gradients (12 atoms, 120 k-points): 18 s on 4 vCPUs (AMD EPYC).", "r²SCAN+rVV10 single point (12 atoms, 120 k-points): 26 s on 4 vCPUs (AMD EPYC).", "Together these used 2.9 vCPU-minutes."]}}